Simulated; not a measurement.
{"formula": "C18H4Cl4N4S4", "space_group": "P-1", "property": "spin–orbit splittings at the band edges", "method": {"name": "r²SCAN with spin–orbit coupling", "program": "dft", "known_error": "In our tests on 11 semiconductors with no atom heavier than tellurium, r²SCAN's split-off energies were typically 5% under the measured ones (in Carrier and Wei, arXiv:cond-mat/0403409), while its gaps are usually too narrow, and its spin splittings have had only one test against measurement (Sakano et al., arXiv:1205.3005)."}, "notes": ["The bands, and so the gap, were made self-consistent with spin–orbit coupling, with no atom moved.", "The crystal has an inversion, which with time reversal keeps every level twofold, so no band's spins are split.", "Coordinates of k are in the reciprocal axes of the conventional cell."], "caution": "The crystal's structure or ground state is in some doubt; see the notes after the results.", "structure": {"cell": {"a": 6.064, "b": 7.554, "c": 10.287, "alpha": 87.89, "beta": 78.63, "gamma": 78.41}, "sites": [["C", "2i", 0.0013, 0.0335, 0.0599], ["C", "2i", 0.1089, 0.6054, 0.2886], ["C", "2i", 0.1116, 0.7103, 0.506], ["C", "2i", 0.1145, 0.8101, 0.7106], ["C", "2i", 0.1227, 0.3061, 0.6999], ["C", "2i", 0.1209, 0.198, 0.4833], ["C", "2i", 0.121, 0.0997, 0.2779], ["C", "2i", 0.224, 0.6117, 0.3906], ["C", "2i", 0.2359, 0.208, 0.5878], ["H", "2i", 0.4001, 0.5405, 0.3834], ["H", "2i", 0.4129, 0.1386, 0.5795], ["N", "2i", 0.2279, 0.7167, 0.6061], ["N", "2i", 0.2357, 0.1023, 0.372], ["S", "2i", 0.2412, 0.8317, 0.8455], ["S", "2i", 0.2485, 0.9901, 0.128], ["Cl", "2i", 0.2491, 0.4907, 0.1446], ["Cl", "2i", 0.2677, 0.3238, 0.8252]], "relaxed_in": "r²SCAN+rVV10", "starting_structure": "a measured one from the Crystallography Open Database"}, "values": {"r²SCAN_gap_without_the_coupling_eV": 1.26, "r²SCAN_gap_with_the_coupling_eV": 1.26, "valence_top_at": "zone-boundary point k = (0, 0.5, −0.5)", "conduction_bottom_at": "zone-boundary point k = (0.5, 0, 0)", "valence_spin_splitting_meV": 0, "valence_spin_splitting_coefficient_α_eV_Å": 0, "conduction_spin_splitting_meV": 0, "conduction_spin_splitting_coefficient_α_eV_Å": 0}, "ground_state": {"method": "r²SCAN+rVV10", "program": "dft", "energy_above_hull_meV_per_atom": 263, "magnetic_order": "none"}, "notes_on_the_results": {"notes": ["Without the coupling, neither edge is a threefold level that lies clear of the other bands, so no split-off energy is given.", "The remaining notes are on the crystal's structure and ground state.", "In our tests on crystals of molecules, so narrow a gap in r²SCAN+rVV10 was typically 25 to 40% narrower than HSE06's, which may itself be too narrow."]}, "run_times": {"this_property": ["r²SCAN single point, 2 runs (34 atoms): 7 s (24 k-points) and 32 s (90 k-points) on 16 vCPUs.", "r²SCAN single point with band energies, 2 runs (34 atoms, 24 k-points): 13 s (bands at 51 k-points) and 17 s (bands at 118 k-points) on 16 vCPUs.", "r²SCAN+SOC single point with band energies (34 atoms, 24 k-points, with a search for the band edges over many further k-points): 21 s on 16 vCPUs (AMD EPYC).", "Together these used 24 vCPU-minutes."]}}